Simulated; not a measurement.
{"formula": "Fe6NiP4", "space_group": "P-6m2", "property": "band gap", "method": {"name": "HSE06, without phonons or spin–orbit coupling", "program": "dft", "known_error": "In our tests HSE06 closed several narrow gaps, of up to 0.3 eV, and an optical one of 0.75 eV. A zero can also be false where the real crystal has a lower symmetry."}, "notes": ["The run keeps the crystal's symmetry, so it could miss a gap that needs orbitals or charges to order.", "The remaining notes are on the crystal's structure and ground state.", "r²SCAN puts the magnetic metals Cr, Fe and Co too low in energy beside many of their compounds, so one that has been made can seem unstable, most of all where that element is among its competing phases.", "r²SCAN can give a metal moments that are too large, or that the real one lacks, and can choose the wrong order."], "caution": "Some of these results are doubtful; see the notes after them.", "structure": {"cell": {"a": 6.764, "c": 3.165}, "sites": [["Fe", "3j", 0.5385, 0.4615, 0], ["Fe", "3k", 0.1972, 0.8028, 0.5], ["Ni", "1a", 0, 0, 0], ["P", "1c", "1/3", "2/3", 0], ["P", "3k", 0.8312, 0.1688, 0.5]], "relaxed_in": "r²SCAN", "starting_structure": "a calculated one from the Alexandria database"}, "values": {"band_gap_eV": 0.0}, "ground_state": {"method": "r²SCAN", "program": "dft", "energy_above_hull_meV_per_atom": 107, "band_gap_eV": 0.0, "magnetic_order": "antiferromagnetic", "kind_of_order_is_decided_in_this_method": false}, "notes_on_the_results": {"notes": ["The moments change markedly in HSE06: one on Fe is 2.05 μB, against 0.97 μB in r²SCAN.", "In a metal a hybrid usually overstates the moments of d electrons, so the larger moment needn't be the right one.", "The remaining notes are on the crystal's structure and ground state.", "The magnetic order is undecided, since the lowest states are too close to rank with confidence.", "In its magnetic order, a distortion strains the crystal by up to 0.6% and shifts atoms by up to 0.07 Å, which is averaged out in the structure that is given."]}, "run_times": {"this_property": ["HSE06 single point with band energies (22 atoms, 72 k-points, bands at 11 k-points, spin-polarised): 2.8 min on 16 vCPUs (AMD EPYC).", "HSE06 single point (22 atoms, 72 k-points, spin-polarised): 1.8 min on 16 vCPUs (AMD EPYC).", "Together these used 72 vCPU-minutes."]}}